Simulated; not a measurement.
{"material": "amorphous SiO₂/largely crystalline HfO₂ with an oxide layer of 75% Mo and 25% Dy", "family": "dipole layers between amorphous silica and largely crystalline hafnia", "design": {"dopant": "Mo", "codopant": "Dy", "share": 25}, "added_cations_1e14_per_cm2": {"Dy": 1.81, "Mo": 5.44}, "method": "Learned potentials made this structure. NEP89 quenched the two films, and PET-MAD relaxed them, and then, with every mass set to 25 u, melted the middle of the stack at 5000 K, held it at 3200 K for 4.5 ps, cooled it to 1400 K in 9 ps and then to 100 K, and relaxed it. r²SCAN in our DFT code at 500 eV (PAW, Γ point, dipole correction) then relaxed it for up to 12 steps, towards 0.12 eV/Å. Atoms tagged 0 stayed where the potentials put them, and those tagged 2 moved as one body. The undoped stacks' and crystalline oxides' values were calculated beforehand in our DFT code, with the same PAW files. A threshold shift is the vacuum step of a blank, which is the same stack with a layer of HfO₂, less this stack's. The learned potential is poor for open 4f shells, so it melted Y in place of Dy, and only the DFT relaxation tells the two apart. There Dy is trivalent, with its 4f electrons held in the core, so their levels are left out of the gap.", "check_against_measurements": "This method missed its check: for six elements, differences between mean shifts were 0.32 V off, where 0.25 was allowed and predicting no change gives 0.44. That supports a large change's direction, and not its size. The other quantities are unchecked. Measured with Dy alone, in other stacks: about −0.25 V from a 1 nm cap, of which an unknown share reached the interface (Van Elshocht et al., Journal of Vacuum Science and Technology B 27, 209, 2009). No measured shift was compared for Mo.", "limits": "There is no silicon channel, gate metal or fixed charge, and the layer was put at the interface by hand. The potentials have no explicit long-range electrostatics. PET-MAD's energies favour large dipoles more than r²SCAN's do, so it probably exaggerates differences between layers. The slab's free faces can set its gap. The melt's height is fixed by an assumed volume for each oxide, which the added thickness mostly repeats.", "note": "This is one small glass. Its step scatters from glass to glass by 0.6 to 1.2 V, depending on the layer, so only the mean of many is a prediction. A state's shares are as our DFT code divides it among the atoms, and another division would give other shares.", "caution": "Some of these results are doubtful; see the notes after them.", "zero_of_the_shifts": "The blank only adds HfO₂ to HfO₂, which should shift nothing, yet its vacuum step lies 0.26 ± 0.05 V from that of the stack with no layer, for an unknown cause. So the zero of these shifts is unsure by about that much, and those from the blank were mostly more negative than the measured ones. This layer's mean shift is negative from the blank and positive from the stack with no layer, so the calculation doesn't show which way it moves a threshold.", "threshold_shift_of_all_cells_V": {"mean": -0.153, "standard_error": 0.077, "cells": 123, "mean_from_the_stack_with_no_layer": 0.105}, "r2SCAN": {"vacuum_step_hafnia_less_silica_eV": -1.355, "slab_gap_eV": 1.867, "highest_filled_state_shares": {"Si": 0.01, "O": 0.94, "Hf": 0.03, "Dy": 0.01, "Mo": 0.0}, "lowest_empty_state_shares": {"Si": 0.0, "O": 0.39, "Hf": 0.01, "Dy": 0.0, "Mo": 0.59}, "threshold_shift_V": -0.737, "largest_force_left_eV_per_angstrom": 0.054, "dopants": {"Dy": {"effective_coordination_number": 5.53, "oxygen_bond_angstrom": 2.279, "share_of_its_oxygens_on_Si": 0.08, "share_of_its_oxygens_on_Hf": 0.69}, "Mo": {"effective_coordination_number": 3.93, "oxygen_bond_angstrom": 1.787, "share_of_its_oxygens_on_Si": 0.17, "share_of_its_oxygens_on_Hf": 0.35}}, "Si_O_Si_bridges": 45, "oxygens_on_one_Si": 6, "O_O_bonds": 0}, "structure_from_the_learned_potentials": {"cell_angstrom": [10.5, 10.5, 31.0], "elements": "Si O Si Si Si O O O O Si O O Si O O O O O Si O O Si O O Si Si O Si O Si O O O O Si O O Si O Si O O O Si Si O Si Si Si O Si O O O Si O O O O O O O O Si O O O O O Si O O O Hf Hf Hf Hf Hf Hf O Hf O Hf O O O O O Hf Hf O O O O Hf O O O Hf O O O O O Hf O O O O Hf Hf Hf Hf O O O O O O O O Hf O Hf O O O Hf O O O O Hf O O O O Hf O Hf O O Hf O O O Dy O O O O Mo Mo O O O O O O Dy O Mo O O O O O Mo Mo O O Mo O", "tags": "11110110001110111110001100100110001001000111100100111100011001000011011112122121111121212221122221111212121121221211221111211221112211222222122211111111111111111111111111111", "positions_angstrom": [[9.647, 8.092, 12.142], [0.881, 7.222, 17.15], [6.87, 9.017, 12.082], [2.72, 7.94, 9.608], [8.864, 7.868, 6.655], [10.428, 2.211, 12.089], [0.538, 8.86, 12.447], [5.533, 2.681, 6.993], [7.373, 4.471, 6.353], [2.384, 2.802, 9.208], [3.115, 8.918, 13.264], [9.069, 3.832, 10.62], [4.327, 3.911, 12.031], [10.433, 10.126, 8.884], [3.444, 9.407, 9.754], [8.883, 1.207, 10.107], [9.469, 7.836, 10.54], [3.155, 1.577, 9.969], [8.077, 7.553, 9.741], [9.747, 3.645, 5.704], [7.304, 3.575, 8.797], [9.928, 2.061, 6.084], [6.078, 7.234, 17.693], [1.759, 6.73, 13.468], [4.35, 5.27, 9.113], [6.373, 3.944, 7.503], [2.258, 7.521, 11.081], [0.784, 9.171, 7.871], [3.167, 4.187, 8.993], [4.741, 4.978, 14.969], [0.554, 4.578, 12.534], [6.188, 0.344, 5.974], [8.029, 0.079, 7.819], [1.421, 7.861, 8.557], [1.137, 3.308, 11.736], [2.064, 2.247, 7.745], [4.922, 0.519, 8.326], [6.169, 1.355, 11.931], [10.311, 8.581, 6.734], [8.949, 4.845, 6.485], [3.718, 6.763, 9.192], [0.195, 5.525, 15.059], [8.37, 8.904, 12.672], [8.46, 4.581, 9.347], [4.199, 0.364, 9.725], [1.906, 10.106, 7.188], [2.13, 1.106, 6.612], [9.025, 2.332, 11.259], [5.07, 1.144, 6.826], [5.334, 5.141, 7.844], [1.956, 8.05, 12.56], [6.399, 10.447, 12.737], [1.208, 9.444, 15.358], [7.772, 5.962, 9.864], [7.746, 10.481, 6.214], [3.649, 1.097, 6.028], [9.071, 6.394, 5.98], [4.829, 4.752, 10.674], [3.96, 7.299, 19.48], [9.815, 1.931, 7.713], [0.899, 1.515, 5.613], [5.492, 0.62, 10.646], [9.45, 4.824, 8.042], [9.256, 0.728, 8.652], [8.181, 7.773, 8.14], [7.981, 8.925, 5.774], [2.747, 3.451, 12.017], [7.615, 2.104, 12.013], [8.751, 1.072, 5.496], [0.419, 5.836, 13.485], [6.972, 8.515, 10.505], [1.1, 3.19, 10.103], [1.723, 1.034, 21.878], [7.018, 9.139, 25.074], [8.72, 2.385, 20.168], [8.768, 6.555, 23.975], [5.266, 1.303, 23.973], [3.557, 4.961, 21.446], [5.266, 6.553, 23.977], [10.379, 0.484, 17.06], [3.47, 3.728, 17.694], [5.254, 0.992, 21.838], [6.912, 4.958, 21.354], [8.549, 2.576, 17.95], [1.765, 10.434, 25.444], [8.744, 6.356, 21.875], [0.021, 5.146, 23.496], [1.938, 6.293, 21.633], [0.018, 9.142, 25.075], [1.766, 6.553, 23.98], [0.014, 10.396, 23.491], [8.748, 2.005, 15.216], [8.702, 3.839, 21.58], [3.515, 10.391, 23.489], [0.017, 3.89, 25.077], [7.018, 2.416, 23.685], [1.765, 2.74, 25.501], [5.165, 9.077, 21.012], [8.742, 7.46, 20.155], [10.068, 8.753, 18.896], [7.16, 8.787, 19.642], [8.768, 7.991, 25.502], [1.721, 3.787, 21.726], [5.266, 10.432, 25.446], [6.984, 10.151, 21.307], [0.018, 7.672, 23.685], [2.982, 0.98, 15.919], [10.429, 6.368, 19.896], [8.765, 10.432, 25.45], [3.505, 10.087, 21.465], [8.768, 1.304, 23.975], [3.517, 9.139, 25.073], [3.268, 0.556, 17.889], [1.767, 7.993, 25.504], [10.485, 3.529, 19.865], [4.729, 2.101, 18.051], [7.019, 10.389, 23.489], [3.516, 7.666, 23.688], [5.271, 3.692, 21.596], [8.87, 9.046, 21.439], [1.738, 9.101, 21.015], [5.288, 2.304, 20.094], [0.016, 2.424, 23.682], [1.64, 2.365, 20.226], [10.432, 1.031, 19.907], [7.018, 7.666, 23.686], [8.764, 5.182, 25.447], [0.025, 10.247, 21.385], [8.747, 1.071, 21.842], [4.452, 9.638, 15.175], [5.267, 2.74, 25.499], [3.513, 5.139, 23.493], [0.042, 4.947, 21.364], [2.048, 2.141, 18.196], [7.014, 5.14, 23.491], [3.516, 2.417, 23.686], [5.265, 5.181, 25.449], [3.516, 3.888, 25.077], [8.768, 2.74, 25.503], [1.764, 1.305, 23.971], [6.948, 3.562, 19.71], [5.267, 7.991, 25.5], [7.017, 3.888, 25.075], [1.767, 5.183, 25.456], [4.845, 9.638, 18.165], [5.224, 6.191, 21.863], [1.763, 7.525, 19.458], [1.73, 5.003, 18.0], [2.018, 0.89, 13.42], [4.634, 4.797, 13.346], [3.39, 3.525, 19.933], [5.21, 8.156, 14.506], [0.12, 9.128, 17.178], [4.371, 6.654, 15.05], [2.01, 9.436, 18.019], [7.002, 1.058, 19.925], [4.828, 4.898, 18.341], [0.321, 3.44, 16.46], [6.692, 8.152, 15.262], [6.811, 4.984, 17.744], [9.66, 6.683, 12.941], [9.645, 2.121, 16.634], [6.159, 4.781, 15.668], [5.769, 7.989, 12.731], [9.321, 8.585, 16.257], [3.554, 4.215, 15.752], [9.281, 5.435, 17.532], [2.554, 10.322, 14.604], [0.379, 5.466, 16.892], [7.28, 6.153, 19.736], [5.126, 2.512, 12.314], [5.449, 8.206, 18.976], [3.462, 0.863, 19.963]]}, "structure_after_r2SCAN": {"cell_angstrom": [10.5, 10.5, 31.0], "elements": "Si O Si Si Si O O O O Si O O Si O O O O O Si O O Si O O Si Si O Si O Si O O O O Si O O Si O Si O O O Si Si O Si Si Si O Si O O O Si O O O O O O O O Si O O O O O Si O O O Hf Hf Hf Hf Hf Hf O Hf O Hf O O O O O Hf Hf O O O O Hf O O O Hf O O O O O Hf O O O O Hf Hf Hf Hf O O O O O O O O Hf O Hf O O O Hf O O O O Hf O O O O Hf O Hf O O Hf O O O Dy O O O O Mo Mo O O O O O O Dy O Mo O O O O O Mo Mo O O Mo O", "tags": "11110110001110111110001100100110001001000111100100111100011001000011011112122121111121212221122221111212121121221211221111211221112211222222122211111111111111111111111111111", "positions_angstrom": [[9.614, 8.074, 12.108], [0.535, 7.358, 17.23], [6.833, 8.987, 12.115], [2.72, 7.945, 9.607], [8.864, 7.868, 6.655], [10.429, 2.15, 12.057], [0.49, 8.84, 12.467], [5.533, 2.681, 6.993], [7.373, 4.471, 6.353], [2.384, 2.802, 9.208], [3.031, 8.928, 13.326], [9.081, 3.824, 10.616], [4.321, 3.909, 12.027], [10.433, 10.126, 8.884], [3.447, 9.41, 9.745], [8.852, 1.204, 10.097], [9.443, 7.913, 10.499], [3.148, 1.571, 9.963], [8.052, 7.561, 9.737], [9.747, 3.645, 5.704], [7.304, 3.575, 8.797], [9.928, 2.061, 6.084], [5.402, 7.303, 17.861], [1.715, 6.696, 13.436], [4.35, 5.27, 9.113], [6.373, 3.944, 7.503], [2.262, 7.559, 11.091], [0.784, 9.171, 7.871], [3.167, 4.187, 8.993], [4.557, 5.019, 14.956], [0.568, 4.445, 12.68], [6.188, 0.344, 5.974], [8.029, 0.079, 7.819], [1.421, 7.861, 8.557], [1.146, 3.254, 11.756], [2.064, 2.247, 7.745], [4.922, 0.519, 8.326], [6.171, 1.361, 11.939], [10.311, 8.581, 6.734], [8.949, 4.845, 6.485], [3.718, 6.763, 9.192], [0.012, 5.669, 15.034], [8.328, 8.826, 12.703], [8.465, 4.58, 9.348], [4.198, 0.365, 9.724], [1.906, 10.106, 7.188], [2.13, 1.106, 6.612], [9.022, 2.321, 11.249], [5.07, 1.144, 6.826], [5.334, 5.141, 7.844], [1.913, 8.048, 12.574], [6.408, 10.449, 12.736], [1.053, 9.613, 15.345], [7.786, 5.962, 9.873], [7.746, 10.481, 6.214], [3.649, 1.097, 6.028], [9.071, 6.394, 5.98], [4.832, 4.748, 10.67], [3.358, 6.996, 19.771], [9.815, 1.931, 7.713], [0.899, 1.515, 5.613], [5.478, 0.63, 10.659], [9.45, 4.824, 8.042], [9.256, 0.728, 8.652], [8.181, 7.773, 8.14], [7.981, 8.925, 5.774], [2.755, 3.416, 11.997], [7.617, 2.104, 12.011], [8.751, 1.072, 5.496], [0.374, 5.808, 13.454], [6.925, 8.477, 10.535], [1.105, 3.194, 10.115], [1.21, 1.312, 21.888], [6.522, 9.398, 25.093], [8.246, 2.595, 20.202], [8.272, 6.814, 23.994], [4.77, 1.562, 23.991], [3.087, 5.31, 21.375], [4.77, 6.812, 23.995], [9.707, 0.591, 16.871], [3.102, 3.8, 17.617], [4.748, 1.228, 21.848], [6.447, 5.153, 21.401], [8.003, 2.849, 17.947], [1.269, 10.693, 25.462], [8.24, 6.61, 21.875], [-0.475, 5.405, 23.514], [1.379, 6.565, 21.724], [-0.479, 9.401, 25.094], [1.27, 6.812, 23.998], [-0.482, 10.655, 23.509], [8.107, 2.299, 15.193], [8.242, 4.058, 21.626], [3.019, 10.65, 23.507], [-0.479, 4.149, 25.095], [6.522, 2.675, 23.703], [1.268, 2.999, 25.519], [4.57, 9.241, 21.179], [8.228, 7.653, 20.125], [9.317, 8.844, 18.61], [6.496, 8.842, 19.762], [8.272, 8.25, 25.521], [1.274, 4.066, 21.674], [4.77, 10.691, 25.464], [6.436, 10.33, 21.336], [-0.478, 7.931, 23.703], [2.866, 1.033, 15.98], [9.966, 6.611, 19.903], [8.269, 10.691, 25.468], [2.968, 10.343, 21.511], [8.272, 1.563, 23.993], [3.021, 9.398, 25.092], [2.757, 0.677, 17.958], [1.271, 8.252, 25.522], [9.989, 3.764, 19.881], [4.272, 2.148, 18.102], [6.523, 10.648, 23.508], [3.02, 7.925, 23.706], [4.731, 3.971, 21.584], [8.387, 9.304, 21.322], [1.209, 9.371, 20.987], [4.779, 2.521, 20.127], [-0.48, 2.683, 23.7], [1.171, 2.623, 20.202], [9.939, 1.248, 19.888], [6.522, 7.925, 23.704], [8.268, 5.441, 25.465], [-0.49, 10.53, 21.421], [8.266, 1.31, 21.866], [4.336, 9.66, 15.257], [4.771, 2.999, 25.518], [3.017, 5.398, 23.512], [-0.428, 5.188, 21.394], [1.577, 2.261, 18.158], [6.518, 5.399, 23.51], [3.02, 2.676, 23.704], [4.769, 5.44, 25.468], [3.019, 4.147, 25.095], [8.272, 3.0, 25.521], [1.268, 1.564, 23.99], [6.484, 3.705, 19.806], [4.771, 8.25, 25.518], [6.521, 4.147, 25.093], [1.271, 5.442, 25.474], [3.972, 9.458, 18.528], [4.819, 6.459, 21.88], [1.273, 7.752, 19.516], [1.33, 5.016, 17.88], [2.035, 0.968, 13.43], [4.561, 4.82, 13.336], [2.912, 3.774, 19.871], [5.083, 8.18, 14.569], [-0.356, 9.285, 17.065], [4.176, 6.689, 15.021], [1.363, 9.639, 18.033], [6.502, 1.2, 19.952], [4.52, 4.878, 18.25], [-0.229, 3.536, 16.386], [6.516, 8.088, 15.418], [6.544, 4.983, 17.785], [9.658, 6.594, 12.756], [9.043, 2.306, 16.587], [5.949, 4.84, 15.704], [5.709, 8.024, 12.812], [9.22, 8.554, 15.863], [3.322, 4.263, 15.677], [8.895, 5.62, 17.456], [2.469, 10.376, 14.637], [0.017, 5.648, 16.857], [6.841, 6.266, 19.716], [5.142, 2.528, 12.332], [4.814, 8.101, 19.247], [2.945, 1.105, 20.005]]}, "notes_on_the_results": {"known_limit": "Where our DFT code holds a lanthanide's 4f shell in the core, it uses pslibrary's PAW files with an added f projector. That projector was set by agreement with VASP, so a repeat in VASP isn't wholly independent. "}, "run_times": ["melt and quench of 2 cells with the learned potential PET-MAD, 64 runs (173 atoms): 3,286 to 8,444 s each on 4 vCPUs (AMD EPYC, Intel Xeon).", "r²SCAN relaxation in our DFT code, 126 runs (173 atoms): 131 to 970 s each on 16 vCPUs (AMD EPYC, Intel Xeon).", "HSE06 single point in our DFT code, 4 runs (173 atoms): 811 to 1,374 s each on 16 vCPUs (AMD EPYC, Intel Xeon)."]}